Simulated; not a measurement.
{"guest": "Pd", "face": "CoAl(110)", "about": "Pd in place of Co, from the face inwards. That bears on whether it gathers at the face of a growing film of CoAl, or is buried in it. The face was cut from the crystal with a = 2.84 Å, with Al and Co outermost. It's the face that NiAl and RhAl have lowest in rev-vdW-DF2, and its surface energy is 5% above that of CoAl's own lowest, (210), at the middle of the film's range of chemical potentials. In r²SCAN+rVV10 a thinner clean slab has a lower magnetic state, which isn't used.", "method": "Plane-wave PAW DFT in VASP 6.6.1, with its usual datasets at 450 eV. rev-vdW-DF2 made the structures, from the proposals of the learned potential PET-MAD. RPBE, BEEF-vdW and r²SCAN+rVV10 are single points on those, with all lengths scaled to each one's own lattice. The face is an ideal one, in a small cell with no other defect, and energies are electronic unless they say otherwise. The slab is Al36Co36, 10.1 Å thick with its lowest 24 atoms held, in a cell of 0.68 nm² by 23.5 Å. Its k-mesh is 3×3 for structures and 4×4 shifted for energies, which are extrapolated from a Gaussian smearing of 0.2 eV, and have a dipole correction. The slab's runs have no spin, and each state was tested for a magnet from one start in rev-vdW-DF2. Against rev-vdW-DF2's, lengths are +1.3% in RPBE, +0.7% in BEEF-vdW, -0.7% in r²SCAN+rVV10. The guest is counted from solid Pd, and the atom that it replaces from ferromagnetic solid Co, which needn't be in equilibrium with this compound.", "search": "One Co atom was replaced in each of 3 of its planes. At each site, PET-MAD relaxed 32 starts up to 1.5 Å off the site, and DFT the lowest one or two that stayed within 2.4 Å of it and left the other atoms on theirs. Any structure in which whole planes of the film had slid was set aside, even if lower, since these values are for the unfaulted film. The guest may be lower between the atoms, on top of the face, or where a neighbour has filled the site, none of which is sought here, and nor is any barrier.", "known_errors": ["Our check against measurements, mostly quoted ones, had only lone atoms in pure metals, with no halogen and only two on a lattice site. It added the interstitials' zero-point energies. For the deepest H's energy against the enthalpy of solution in the bulk, in 14 cases (H), rev-vdW-DF2 was off by a mean 0.11 eV (24% of their mean size), and by 21% in the changes between them, which met our mark. The first figure is 42% in RPBE, 52% in BEEF-vdW and 23% in r²SCAN+rVV10. For the face's state against the deepest, beside the enthalpy of segregation, in 15 cases (C, S, Si and H), rev-vdW-DF2 was off by a mean 0.29 eV (23% of their mean size), and by 56% in the changes between them, which missed our mark. The first figure is 25% in RPBE, 25% in BEEF-vdW and 30% in r²SCAN+rVV10. Those on a lattice site were off by 0.70 eV (50%) and 0.75 eV (79%), against measurements that we had marked beforehand as weak.", "In random samples, the differences between a case's states and tops moved by a mean 0.01 eV (1% of their mean size) and at most 0.10 eV, in 174 cases, with two more k-points each way in rev-vdW-DF2. Lone atoms' formation energies then moved by a mean 0.01 eV (1% of their mean size) and at most 0.14 eV, in 171 cases. The Bader charges' grid wasn't tested.", "Our DFT code, a second code with its own datasets, differed on the energies between states and tops by a mean 0.02 eV (1% of their mean size) and at most 0.14 eV, in 122 cases, and in r²SCAN+rVV10 by a mean 0.02 eV (1% of their mean size) and at most 0.15 eV, in 122 cases. It didn't repeat the formation energies.", "On lattice sites, a larger slab moved those differences in rev-vdW-DF2 by a mean 0.11 eV (13% of their mean size) and at most 0.53 eV, in 18 cases, and the formation energies by a mean 0.09 eV (5% of their mean size) and at most 0.59 eV, in 20 cases.", "Between the atoms, a larger slab moved those differences in rev-vdW-DF2 by a mean 0.08 eV (4% of their mean size) and at most 0.37 eV, in 9 cases, and the formation energies by a mean 0.05 eV (4% of their mean size) and at most 0.20 eV, in 9 cases.", "With three times the starts, on the same potential, 1 of 119 states and 1 of 15 tops were new or over 0.05 eV lower."], "sites": [{"site_under_the_outermost_atoms_Å": 0.2, "the_guest_lies": "in the site", "formation_energy_eV": {"rev-vdW-DF2": -1.17, "RPBE": -1.17, "BEEF-vdW": -1.08, "r²SCAN+rVV10": -1.36, "range": "0.28 eV, 23% of their mean size", "signs": "agree"}, "energy_over_that_at_4.1_Å_eV": {"rev-vdW-DF2": -1.01, "RPBE": -0.99, "BEEF-vdW": -1.05, "r²SCAN+rVV10": -1.16, "range": "0.17 eV, 16% of their mean size", "signs": "agree"}, "in_rev-vdW-DF2": {"move_off_the_site_Å": 0.16, "height_over_the_clean_face's_outermost_atoms_Å": -0.04, "nearest_neighbours_Å": {"Al": [2.53, 2.53, 2.53, 2.53, 2.55, 2.55], "Co": [2.87, 2.87, 2.89, 2.89]}, "bader_charge_e": -1.81, "largest_move_of_a_film_atom_Å": 0.1, "it_and_its_neighbours_Å": "Pd 0.00 0.00 -0.04; Al 1.44 2.08 0.03; Al -1.44 -2.08 0.03; Al -0.48 1.36 -2.12; Al 0.48 -1.36 -2.12; Al -2.45 0.70 0.03; Al 2.45 -0.70 0.03; Co 0.96 -2.70 -0.20; Co -0.96 2.70 -0.20; Co 1.89 0.67 -2.12; Co -1.89 -0.67 -2.12"}}, {"site_under_the_outermost_atoms_Å": 2.1, "the_guest_lies": "in the site", "formation_energy_eV": {"rev-vdW-DF2": -0.45, "RPBE": -0.43, "BEEF-vdW": -0.32, "r²SCAN+rVV10": -0.51, "range": "0.19 eV, 44% of their mean size", "signs": "agree"}, "energy_over_that_at_4.1_Å_eV": {"rev-vdW-DF2": -0.3, "RPBE": -0.26, "BEEF-vdW": -0.28, "r²SCAN+rVV10": -0.31, "range": "0.05 eV, 17% of their mean size", "signs": "agree"}, "in_rev-vdW-DF2": {"move_off_the_site_Å": 0.04, "height_over_the_clean_face's_outermost_atoms_Å": -2.1, "nearest_neighbours_Å": {"Al": [2.52, 2.52, 2.53, 2.53, 2.53, 2.53, 2.69, 2.69], "Co": [2.78, 2.78, 2.83, 2.83, 2.85, 2.85]}, "bader_charge_e": -1.84, "largest_move_of_a_film_atom_Å": 0.16, "it_and_its_neighbours_Å": "Pd 0.00 0.00 -2.10; Al -1.45 -2.06 -2.09; Al 1.45 2.06 -2.09; Al 0.49 -1.37 -4.16; Al -0.49 1.37 -4.16; Al 2.43 -0.69 -2.09; Al -2.43 0.69 -2.09; Al 0.49 -1.37 0.16; Al -0.48 1.38 0.16; Co -1.89 -0.67 -0.17; Co 1.89 0.67 -0.17; Co 0.95 -2.67 -2.12; Co -0.95 2.67 -2.12; Co -1.89 -0.67 -4.13; Co 1.89 0.67 -4.13"}}, {"site_under_the_outermost_atoms_Å": 4.1, "the_guest_lies": "in the site", "formation_energy_eV": {"rev-vdW-DF2": -0.16, "RPBE": -0.18, "BEEF-vdW": -0.04, "r²SCAN+rVV10": -0.2, "range": "0.16 eV, 110% of their mean size", "signs": "agree"}, "in_rev-vdW-DF2": {"move_off_the_site_Å": 0.03, "height_over_the_clean_face's_outermost_atoms_Å": -4.11, "nearest_neighbours_Å": {"Al": [2.52, 2.52, 2.53, 2.53, 2.54, 2.54, 2.56, 2.56], "Co": [2.83, 2.83, 2.84, 2.84, 2.84, 2.84]}, "bader_charge_e": -2.05, "largest_move_of_a_film_atom_Å": 0.11, "it_and_its_neighbours_Å": "Pd 0.00 0.00 -4.11; Al 1.45 2.06 -4.10; Al -1.45 -2.06 -4.10; Al 2.43 -0.69 -4.10; Al -2.43 0.69 -4.10; Al -0.49 1.37 -6.19; Al 0.49 -1.37 -6.19; Al 0.49 -1.38 -2.02; Al -0.49 1.38 -2.02; Co 1.89 0.67 -2.11; Co -1.89 -0.67 -2.11; Co 0.95 -2.67 -4.11; Co -0.95 2.67 -4.11; Co -1.89 -0.67 -6.12; Co 1.89 0.67 -6.12"}}], "run_times": ["rev-vdW-DF2 single points on a crystal at several volumes in VASP, 3 runs (1 to 2 atoms): 338 to 432 s each on 16 vCPUs (AMD EPYC).", "RPBE single points on a crystal at several volumes in VASP, 3 runs (1 to 2 atoms): 24 to 76 s each on 16 vCPUs (AMD EPYC).", "BEEF-vdW single points on a crystal at several volumes in VASP, 3 runs (1 to 2 atoms): 225 to 399 s each on 16 vCPUs (AMD EPYC, Intel Xeon).", "r²SCAN+rVV10 single points on a crystal at several volumes in VASP, 3 runs (1 to 2 atoms): 83 to 214 s each on 16 vCPUs (AMD EPYC).", "a search with the learned potential PET-MAD, 4 runs (72 atoms): 42 to 66 s each on 16 vCPUs (AMD EPYC).", "rev-vdW-DF2 relaxation of a slab in VASP, with the learned potential PET-MAD choosing the steps, 5 runs (72 atoms): 583 to 1,247 s each on 16 vCPUs (AMD EPYC, Intel Xeon).", "rev-vdW-DF2 single point on a slab in VASP, with Bader's charges by critic2, 4 runs (72 atoms): 533 to 708 s each on 16 vCPUs (AMD EPYC).", "RPBE, BEEF-vdW and r²SCAN+rVV10 single points on a slab in VASP, 4 runs (72 atoms): 2,530 to 3,101 s each on 16 vCPUs (AMD EPYC, Intel Xeon).", "rev-vdW-DF2 test for spin in VASP, 4 runs (72 atoms): 1,631 to 12,831 s each on 16 vCPUs (AMD EPYC, Intel Xeon)."]}